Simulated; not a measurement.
{"material": "amorphous SiO₂/largely crystalline HfO₂ with an oxide layer of 50% B and 50% La", "family": "dipole layers between amorphous silica and largely crystalline hafnia", "design": {"dopant": "B", "codopant": "La", "share": 50}, "added_cations_1e14_per_cm2": {"B": 3.63, "La": 3.63}, "method": "Learned potentials made this structure. NEP89 quenched the two films, and PET-MAD relaxed them, and then, with every mass set to 25 u, melted the middle of the stack at 5000 K, held it at 3200 K for 4.5 ps, cooled it to 1400 K in 9 ps and then to 100 K, and relaxed it. r²SCAN at 500 eV (PAW, Γ point, dipole correction) then relaxed it for up to 12 steps, towards 0.12 eV/Å. Atoms tagged 0 stayed where the potentials put them, and those tagged 2 moved as one body. The undoped stacks' and crystalline oxides' values were calculated beforehand in the DFT code, with the same PAW files. A threshold shift is the vacuum step of a blank, which is the same stack with a layer of HfO₂, less this stack's.", "check_against_measurements": "This method missed its check: for six elements, differences between mean shifts were 0.32 V off, where 0.25 was allowed and predicting no change gives 0.44. That supports a large change's direction, and not its size. The other quantities are unchecked.", "limits": "There is no silicon channel, gate metal or fixed charge, and the layer was put at the interface by hand. The potentials have no explicit long-range electrostatics. PET-MAD's energies favour large dipoles more than r²SCAN's do, so it probably exaggerates differences between layers. The slab's free faces can set its gap. The melt's height is fixed by an assumed volume for each oxide, which the added thickness mostly repeats.", "note": "This is one small glass. Its step scatters from glass to glass by 0.6 to 1.2 V, depending on the layer, so only the mean of many is a prediction. A state's shares are as the DFT code divides it among the atoms, and another division would give other shares.", "zero_of_the_shifts": "The blank only adds HfO₂ to HfO₂, which should shift nothing, yet its vacuum step lies 0.26 ± 0.05 V from that of the stack with no layer, for an unknown cause. So the zero of these shifts is unsure by about that much, and those from the blank were mostly more negative than the measured ones.", "threshold_shift_of_all_cells_V": {"mean": -0.439, "standard_error": 0.071, "cells": 127, "mean_from_the_stack_with_no_layer": -0.179}, "r2SCAN": {"vacuum_step_hafnia_less_silica_eV": -1.087, "slab_gap_eV": 4.309, "highest_filled_state_shares": {"O": 0.94, "Si": 0.01, "Hf": 0.02, "B": 0.01, "La": 0.03}, "lowest_empty_state_shares": {"O": 0.4, "Si": 0.0, "Hf": 0.6, "B": 0.0, "La": 0.0}, "threshold_shift_V": -0.015, "largest_force_left_eV_per_angstrom": 0.098, "dopants": {"B": {"effective_coordination_number": 3.19, "oxygen_bond_angstrom": 1.4, "share_of_its_oxygens_on_Si": 0.09, "share_of_its_oxygens_on_Hf": 0.55}, "La": {"effective_coordination_number": 4.22, "oxygen_bond_angstrom": 2.326, "share_of_its_oxygens_on_Si": 0.21, "share_of_its_oxygens_on_Hf": 0.68}}, "Si_O_Si_bridges": 45, "oxygens_on_one_Si": 6, "O_O_bonds": 0}, "structure_from_the_learned_potentials": {"cell_angstrom": [10.5, 10.5, 29.0], "elements": "O Si O Si O O Si Si O Si O Si O O O O Si O O O O Si Si O O O Si O O O O O Si O O O O Si O O O O Si O O Si Si Si O O O Si O O Si O O O O O O Si Si O O O O O Si Si Si Si O O O O O Hf O Hf O Hf O O O O Hf O O O Hf O O O Hf Hf O O O O O Hf O O O Hf O O O O O Hf Hf Hf Hf Hf Hf O O Hf O O O O Hf Hf O Hf O O Hf O Hf O O O O Hf Hf Hf O O O O B O O B O La O O O B La O La O O O O O B La", "tags": "11000111100000111010100001100110101010001001010000001100100111111111110012121112111122121221121111122122122212211212212221221212222211112212121111111111111111111111", "positions_angstrom": [[4.564, 3.024, 11.926], [5.012, 1.733, 12.842], [5.775, 4.204, 5.497], [0.482, 7.724, 6.141], [7.397, 4.171, 7.507], [2.89, 3.858, 9.994], [5.852, 0.792, 10.106], [1.376, 8.78, 11.85], [6.023, 2.063, 14.032], [7.151, 4.893, 6.06], [1.87, 5.605, 8.376], [2.647, 4.184, 8.386], [4.549, 8.046, 6.398], [10.038, 4.964, 7.372], [6.564, 2.165, 9.496], [6.841, 5.398, 10.647], [6.353, 6.688, 9.764], [0.224, 9.252, 5.596], [7.669, 7.621, 9.572], [6.677, 8.81, 7.511], [5.776, 0.829, 11.712], [1.114, 0.074, 6.049], [10.056, 5.0, 5.741], [2.691, 8.866, 8.302], [0.391, 0.531, 7.417], [8.752, 6.568, 12.082], [3.424, 4.063, 11.533], [0.072, 7.45, 7.716], [1.223, 1.496, 5.268], [10.127, 5.964, 9.845], [0.176, 3.278, 14.246], [8.544, 4.627, 5.236], [2.97, 9.91, 9.577], [0.797, 4.043, 5.26], [0.58, 2.0, 11.87], [3.434, 2.932, 5.552], [6.923, 10.123, 9.851], [5.918, 7.465, 7.03], [4.088, 4.281, 7.651], [10.306, 6.548, 5.258], [1.798, 9.014, 13.351], [8.363, 1.619, 7.602], [0.286, 5.98, 8.397], [7.641, 4.371, 13.165], [2.669, 10.062, 6.102], [7.417, 5.594, 12.202], [9.507, 0.617, 8.224], [7.537, 9.067, 8.857], [5.611, 6.534, 8.322], [2.092, 7.518, 6.089], [8.942, 9.605, 8.329], [4.738, 3.371, 6.454], [9.615, 3.66, 16.34], [9.852, 1.214, 9.7], [7.131, 2.637, 7.992], [1.788, 3.089, 7.514], [10.44, 4.628, 12.014], [5.706, 2.26, 7.225], [6.842, 6.506, 6.092], [6.293, 6.608, 12.878], [4.419, 0.183, 9.516], [0.711, 3.384, 12.712], [4.862, 6.887, 12.111], [5.263, 7.494, 10.668], [3.946, 5.575, 11.835], [0.814, 7.206, 11.845], [2.658, 8.917, 10.838], [1.913, 0.649, 9.836], [0.546, 0.838, 10.718], [10.173, 6.111, 11.443], [1.808, 2.898, 5.876], [3.081, 8.616, 6.736], [0.033, 0.2, 18.005], [2.014, 9.01, 23.76], [8.989, 2.673, 19.816], [5.514, 9.008, 23.756], [2.808, 8.746, 15.621], [0.205, 6.863, 19.604], [8.983, 8.01, 19.681], [3.765, 2.61, 23.322], [7.286, 3.07, 17.998], [3.878, 1.424, 19.595], [7.168, 0.165, 18.116], [1.906, 7.928, 19.545], [3.767, 4.08, 21.931], [7.267, 4.079, 21.94], [5.405, 4.132, 18.406], [2.023, 6.567, 23.704], [4.021, 8.13, 18.038], [0.264, 4.083, 21.943], [7.264, 2.606, 23.326], [5.597, 4.384, 16.332], [5.515, 0.146, 20.113], [9.014, 6.566, 23.711], [3.735, 6.865, 19.583], [0.134, 1.352, 19.638], [3.726, 0.911, 13.385], [7.421, 5.633, 17.991], [3.525, 3.025, 18.405], [2.018, 3.759, 23.752], [7.268, 1.354, 21.74], [5.53, 9.362, 18.459], [3.773, 6.608, 21.746], [0.257, 1.357, 21.745], [0.196, 5.501, 18.136], [5.517, 5.197, 22.228], [0.262, 9.328, 21.946], [7.267, 6.606, 21.749], [8.683, 9.607, 16.043], [3.763, 9.328, 21.939], [9.012, 3.757, 23.76], [9.15, 4.098, 18.404], [2.003, 4.409, 18.084], [3.766, 7.859, 23.332], [3.768, 9.558, 14.128], [0.264, 7.862, 23.339], [9.014, 5.198, 22.235], [2.026, 0.55, 20.005], [5.516, 1.314, 23.692], [7.265, 7.858, 23.336], [3.763, 1.353, 21.74], [8.942, 0.174, 20.068], [7.267, 9.326, 21.941], [5.516, 6.564, 23.705], [8.894, 9.505, 17.99], [0.263, 2.61, 23.33], [4.2, 5.902, 15.127], [5.516, 10.442, 22.223], [0.267, 6.609, 21.754], [9.012, 9.009, 23.764], [2.013, 10.445, 22.228], [5.512, 3.756, 23.752], [7.306, 6.855, 19.699], [5.602, 7.981, 19.968], [5.555, 2.658, 19.824], [8.971, 5.416, 20.085], [2.013, 1.318, 23.696], [9.013, 10.446, 22.229], [7.279, 1.572, 19.583], [2.018, 5.199, 22.23], [1.471, 4.201, 16.081], [9.011, 1.315, 23.703], [0.643, 3.015, 18.648], [5.576, 5.418, 20.005], [9.952, 7.2, 16.432], [2.023, 5.401, 20.035], [4.068, 0.25, 18.006], [5.295, 5.652, 15.818], [7.128, 7.994, 17.806], [2.062, 9.384, 17.62], [4.061, 7.876, 13.044], [2.25, 3.895, 12.66], [0.286, 6.938, 15.436], [7.371, 6.708, 16.999], [7.434, 8.496, 14.642], [6.315, 6.618, 15.996], [2.229, 6.638, 14.413], [8.613, 6.794, 16.243], [0.252, 9.866, 11.371], [5.578, 9.502, 14.892], [3.78, 5.504, 18.078], [10.343, 7.956, 17.558], [0.282, 3.736, 15.589], [7.396, 3.298, 15.161]]}, "structure_after_r2SCAN": {"cell_angstrom": [10.5, 10.5, 29.0], "elements": "O Si O Si O O Si Si O Si O Si O O O O Si O O O O Si Si O O O Si O O O O O Si O O O O Si O O O O Si O O Si Si Si O O O Si O O Si O O O O O O Si Si O O O O O Si Si Si Si O O O O O Hf O Hf O Hf O O O O Hf O O O Hf O O O Hf Hf O O O O O Hf O O O Hf O O O O O Hf Hf Hf Hf Hf Hf O O Hf O O O O Hf Hf O Hf O O Hf O Hf O O O O Hf Hf Hf O O O O B O O B O La O O O B La O La O O O O O B La", "tags": "11000111100000111010100001100110101010001001010000001100100111111111110012121112111122121221121111122122122212211212212221221212222211112212121111111111111111111111", "positions_angstrom": [[4.554, 3.052, 11.934], [4.941, 1.712, 12.808], [5.775, 4.204, 5.497], [0.482, 7.724, 6.141], [7.397, 4.171, 7.507], [2.866, 3.828, 9.985], [5.84, 0.79, 10.075], [1.354, 8.765, 11.804], [5.946, 1.984, 14.009], [7.151, 4.893, 6.06], [1.87, 5.605, 8.376], [2.647, 4.184, 8.386], [4.549, 8.046, 6.398], [10.038, 4.964, 7.372], [6.566, 2.163, 9.486], [6.839, 5.345, 10.569], [6.366, 6.677, 9.751], [0.224, 9.252, 5.596], [7.676, 7.619, 9.567], [6.677, 8.81, 7.511], [5.715, 0.834, 11.667], [1.114, 0.074, 6.049], [10.056, 5.0, 5.741], [2.691, 8.866, 8.302], [0.391, 0.531, 7.417], [8.704, 6.498, 12.059], [3.392, 4.058, 11.523], [0.072, 7.45, 7.716], [1.223, 1.496, 5.268], [10.089, 5.925, 9.823], [0.103, 3.167, 14.162], [8.544, 4.627, 5.236], [2.974, 9.907, 9.565], [0.797, 4.043, 5.26], [0.594, 1.985, 11.814], [3.434, 2.932, 5.552], [6.92, 10.119, 9.855], [5.918, 7.465, 7.03], [4.088, 4.281, 7.651], [10.306, 6.548, 5.258], [1.778, 8.979, 13.302], [8.363, 1.619, 7.602], [0.286, 5.98, 8.397], [7.646, 4.219, 13.021], [2.669, 10.062, 6.102], [7.39, 5.482, 12.133], [9.507, 0.617, 8.224], [7.537, 9.067, 8.857], [5.611, 6.534, 8.322], [2.092, 7.518, 6.089], [8.942, 9.605, 8.329], [4.738, 3.371, 6.454], [9.555, 3.471, 16.252], [9.849, 1.223, 9.686], [7.131, 2.637, 7.992], [1.788, 3.089, 7.514], [10.451, 4.618, 11.991], [5.706, 2.26, 7.225], [6.842, 6.506, 6.092], [6.247, 6.445, 12.841], [4.422, 0.174, 9.464], [0.694, 3.35, 12.669], [4.842, 6.844, 12.088], [5.294, 7.478, 10.672], [3.859, 5.594, 11.771], [0.765, 7.202, 11.788], [2.648, 8.906, 10.813], [1.919, 0.643, 9.813], [0.55, 0.822, 10.683], [10.139, 6.086, 11.418], [1.808, 2.898, 5.876], [3.081, 8.616, 6.736], [-0.056, 0.021, 17.868], [1.92, 8.785, 23.615], [8.901, 2.46, 19.708], [5.42, 8.783, 23.611], [2.791, 8.626, 15.539], [0.109, 6.666, 19.475], [8.886, 7.807, 19.562], [3.671, 2.386, 23.178], [7.214, 2.885, 17.88], [3.793, 1.211, 19.453], [7.086, -0.042, 17.991], [1.816, 7.717, 19.426], [3.673, 3.855, 21.787], [7.172, 3.854, 21.796], [5.3, 3.924, 18.271], [1.929, 6.342, 23.56], [3.928, 7.932, 17.92], [0.17, 3.858, 21.799], [7.17, 2.381, 23.182], [5.496, 4.224, 16.218], [5.417, -0.071, 19.97], [8.92, 6.341, 23.567], [3.651, 6.667, 19.448], [0.048, 1.151, 19.505], [3.649, 0.878, 13.304], [7.362, 5.454, 17.842], [3.423, 2.828, 18.299], [1.924, 3.534, 23.607], [7.174, 1.129, 21.596], [5.441, 9.164, 18.298], [3.678, 6.383, 21.601], [0.163, 1.132, 21.601], [0.107, 5.311, 18.01], [5.423, 4.972, 22.084], [0.168, 9.104, 21.802], [7.173, 6.382, 21.605], [8.646, 9.448, 15.924], [3.669, 9.103, 21.795], [8.918, 3.532, 23.615], [9.076, 3.89, 18.307], [1.915, 4.209, 17.984], [3.672, 7.634, 23.188], [3.748, 9.53, 14.1], [0.17, 7.637, 23.195], [8.92, 4.973, 22.091], [1.938, 0.332, 19.852], [5.422, 1.089, 23.547], [7.17, 7.634, 23.192], [3.669, 1.128, 21.596], [8.859, -0.038, 19.924], [7.172, 9.101, 21.797], [5.422, 6.339, 23.561], [8.821, 9.322, 17.875], [0.169, 2.385, 23.185], [4.15, 5.73, 14.944], [5.421, 10.217, 22.078], [0.172, 6.384, 21.61], [8.918, 8.785, 23.619], [1.919, 10.221, 22.084], [5.418, 3.531, 23.608], [7.216, 6.655, 19.556], [5.525, 7.78, 19.821], [5.466, 2.444, 19.676], [8.881, 5.207, 19.955], [1.918, 1.093, 23.552], [8.919, 10.221, 22.085], [7.19, 1.372, 19.443], [1.923, 4.974, 22.085], [1.409, 4.013, 15.996], [8.916, 1.09, 23.558], [0.55, 2.828, 18.544], [5.489, 5.206, 19.861], [9.889, 7.004, 16.312], [1.931, 5.19, 19.909], [3.99, 0.061, 17.854], [5.219, 5.486, 15.676], [7.056, 7.806, 17.649], [1.969, 9.21, 17.533], [4.088, 7.88, 13.003], [2.229, 3.874, 12.656], [0.251, 6.734, 15.339], [7.305, 6.527, 16.852], [7.4, 8.377, 14.53], [6.25, 6.432, 15.852], [2.197, 6.577, 14.279], [8.55, 6.62, 16.098], [0.232, 9.853, 11.327], [5.558, 9.454, 14.835], [3.686, 5.313, 17.944], [10.255, 7.762, 17.442], [0.219, 3.579, 15.51], [7.364, 3.213, 15.07]]}, "run_times": ["melt and quench of 2 cells with the learned potential PET-MAD, 64 runs (164 atoms): 2,577 to 6,967 s each on 4 vCPUs (AMD EPYC, Intel Xeon).", "r²SCAN relaxation, 128 runs (164 atoms): 108 to 1,309 s each on 16 vCPUs (AMD EPYC, Intel Xeon).", "HSE06 single point, 4 runs (164 atoms): 462 to 639 s each on 16 vCPUs (AMD EPYC)."]}